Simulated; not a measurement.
{"formula": "Ag6CrSiO8", "space_group": "I4_1/amd", "property": "electric field gradients and quadrupole couplings", "method": {"name": "r²SCAN", "program": "dft", "known_error": "In our tests on 74 crystals, 83 quadrupole couplings of various elements lay typically 10% from the measured ones, and within 25% four times in five, though small ones can be far off."}, "notes": ["The gradients are for atoms at rest. Vzz is the tensor's principal value of largest size. A coupling is the size of eQVzz/h, for the isotope's tabulated quadrupole moment Q (Stone, IAEA, INDC(NDS)-0833, 2021). A site's number counts its element's sites in the structure's order."], "caution": "Some of these results are doubtful; see the notes after them.", "structure": {"origin_choice": 2, "cell": {"a": 6.952, "c": 18.215}, "sites": [["Ag", "8e", 0, 0.25, 0.1386], ["Ag", "16f", 0.2927, 0, 0], ["Cr", "4a", 0, 0.75, 0.125], ["Si", "4b", 0, 0.25, 0.375], ["O", "16h", 0, 0.0544, 0.9261], ["O", "16h", 0, 0.0562, 0.3234]], "relaxed_in": "r²SCAN", "starting_structure": "a calculated one from the Materials Project"}, "values": {"sites": {"Ag1": {"Vzz_1e21_V_per_m2": 4.91, "asymmetry": 0.66}, "Ag2": {"Vzz_1e21_V_per_m2": 11.5, "asymmetry": 0.97}, "Cr": {"Vzz_1e21_V_per_m2": 1.47, "asymmetry": 0.0, "isotope": "53Cr", "quadrupole_coupling_size_MHz": 5.32, "highest_NQR_line_MHz": 2.66}, "Si": {"Vzz_1e21_V_per_m2": -0.13, "asymmetry": 0.0}, "O1": {"Vzz_1e21_V_per_m2": 1.91, "asymmetry": 0.39, "Vzz_axis": "towards a neighbouring Cr", "isotope": "17O", "quadrupole_coupling_size_MHz": 1.19, "highest_NQR_line_MHz": 0.346}, "O2": {"Vzz_1e21_V_per_m2": 3.03, "asymmetry": 0.6, "Vzz_axis": "at 25° to its shortest bond (to Si)", "isotope": "17O", "quadrupole_coupling_size_MHz": 1.87, "highest_NQR_line_MHz": 0.529}}}, "ground_state": {"method": "r²SCAN", "program": "dft", "energy_above_hull_meV_per_atom": 0, "magnetic_order": "none"}, "notes_on_the_results": {"notes": ["By Löwdin's projections, O1's p orbital along the axis of Vzz holds 1.54 electrons, and the two across it 1.64 each on average; O2's p orbital along the axis of Vzz holds 1.66 electrons, and the two across it 1.74 each on average. These counts move charge from anions to cations, so they compare only between sites with like neighbours, and to about 0.03 electron. In our tests an imbalance of under 0.2 electron followed the gradient poorly.", "At Ag1, Ag2, Cr and Si, a coarser mesh of k-points may change the gradient by up to a quarter, or by 0.04 × 10²¹ V/m² where it is small.", "Where the asymmetry is near 1, Vzz's sign and axis say little.", "The remaining notes are on the crystal's structure and ground state.", "The ground state's bands, in r²SCAN, touch or overlap only slightly, and that functional can close a real gap."]}, "run_times": {"this_property": ["r²SCAN single point with electric field gradients, 2 runs (32 atoms): 13 s (147 k-points) and 17 s (243 k-points) on 16 vCPUs (AMD EPYC).", "r²SCAN single point (32 atoms, 200 k-points): 24 s on 16 vCPUs (AMD EPYC).", "Together these used 14 vCPU-minutes."]}}